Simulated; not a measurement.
{"material": "amorphous Ti₀.₇Si₀.₃O₂ on monolayer MoS₂", "family": "amorphous insulators on monolayer channels", "design": {"channel": "MoS2", "host": "Ti", "guest": "Si", "share": 0.3, "nitrogen": 0}, "what": "one periodic stack of amorphous Ti₀.₇Si₀.₃O₂ and monolayer MoS₂, with two interfaces", "formula": "Mo12Ti28H8O84S24Si12", "method": "A stack is periodic, with one perfect trigonal prismatic sheet of 12 formula units between the two faces of a film of the insulator. The film was melted and quenched alone by the learned potential PET-MAD, with every mass set to 25 u, and four hydrogens on each face, which extra anions balance (two H₂O in an oxide). Restraints kept it within 21 Å, the anions apart, and each hydrogen on an anion near its face. That potential, with D3's dispersion, laid the sheet on the film and set the stack's height. Then r²SCAN+rVV10 relaxed its atoms for up to about eight steps at Γ, and r²SCAN at one other k-point lined up the sheet and the film's middle by the potentials at their atoms. The insulator's edges are medians over 6 cells of the glass alone, which PET-MAD quenched and r²SCAN relaxed. They are from PBE0 with 1/ε∞ of exact exchange, in one snapshot of PET-MAD's zero-point and 300 K vibrations. The sheet is cut from the 2H crystal, as r²SCAN+rVV10 relaxes that. Its edges are the free sheet's in HSE06, each moved as spin–orbit coupling moves r²SCAN's. The code is our DFT code, but for the crystal, the spin–orbit shifts and the glass's ε∞, which are VASP's.", "check_against_measurements": {"summary": "This method failed its check, against 20 barriers for holes by photoemission on MoS₂ and WS₂ of one or more layers. A change of insulator was 1.31 eV off (root mean square), where 0.5 was allowed and predicting no change gives 1.28. The values were 1.0 eV off, and the worst, one each of TiO₂ and ZnO, 2.5 eV. Three changes of channel on silica were 0.95 eV off, against 0.57. Six conduction edges by internal photoemission were from 0.4 eV too low to 1.4 eV too high. These figures are from before hydrogen was tethered to the anions in the melt. The channel's gap, which the barrier for electrons subtracts, is unchecked, as are the density, the permittivity and the bonds.", "properties": {}}, "caveats": ["The barriers rest on the dipoles of the film's faces, which the potential and the assumed amount of hydrogen set, and the standard errors leave that out. The potential feels no long-range field, and nothing keeps a film unpolarised. So a stack's barriers are for the film's middle, between faces whose own can differ by 2 eV. An insulator that is grown on a sheet may meet it quite differently, and its screening of the sheet's gap isn't included.", "A stack has a gap if r²SCAN gives it over 0.3 eV at its one k-point. The others are averaged in, and the mean is unsound if they are the majority.", "By our own rule, a cell is partly crystallised if its cations' strongest Bragg peak is over half a perfect crystal's. Glassy ones have 0.15 to 0.4 of it, and some lie between.", "The hybrid's gaps of these glasses can miss those of real films by about 2 eV either way. Silica's is 9.9 eV against a measured 8.9 (Afanas'ev and Stesmans, 2000).", "The quick quench leaves defects in some films, such as molecules of water, or silicon with under four anions."], "against_photoemission": "This very pair wasn't compared. In the check's TiO₂ on monolayer MoS₂, the barrier for holes is within 0.1 eV of one group's measured value. In the check's TiO₂ on multilayer MoS₂, the barrier for holes is 2.49 eV above one group's measured value. Those two groups' measurements conflict by about 2.5 eV, once the calculated change with thickness is allowed for. This design may miss by another amount.", "this_stack": {"electron_barrier_ev": 0.756, "hole_barrier_ev": 3.058, "r2scan_gap_at_one_k_point_ev": 1.528}, "mean_of_all_stacks": {"electron_barrier_ev": 1.023, "hole_barrier_ev": 2.79, "percent_with_a_gap": 100.0}, "partly_crystallised": false, "strongest_bragg_peak_of_the_cations": 0.207, "closest_pair_across_without_hydrogen": {"atoms": "S–O", "angstrom": 2.87}, "hydrogens_on_no_anion": 0, "oxygens_with_two_or_more_hydrogens": 0, "silicons_with_under_four_anions": 0, "quench_ps": 14.1, "structure_from_learned_potential": {"lattice_angstrom": [[11.0, 0.0, 0.0], [-5.5, 9.526, 0.0], [0.0, 0.0, 26.319]], "sites_fractional": [["Mo", 0.1743, 0.6535, 0.056], ["S", 0.8413, 0.321, 0.9967], ["S", 0.8405, 0.3209, 0.1146], ["Mo", 0.3409, 0.9856, 0.0561], ["S", 0.0078, 0.6531, 0.9968], ["S", 0.0079, 0.6537, 0.1151], ["Mo", 0.1755, 0.1519, 0.0564], ["S", 0.8406, 0.8183, 0.9967], ["S", 0.8418, 0.8209, 0.1148], ["Mo", 0.3408, 0.4866, 0.0569], ["S", 0.0093, 0.1538, 0.9969], ["S", 0.007, 0.1515, 0.1136], ["Mo", 0.5069, 0.8197, 0.0559], ["S", 0.1754, 0.487, 0.9973], ["S", 0.173, 0.4869, 0.1154], ["Mo", 0.5091, 0.32, 0.0576], ["S", 0.175, 0.9862, 0.997], ["S", 0.1743, 0.9852, 0.1152], ["Mo", 0.6742, 0.6531, 0.0564], ["S", 0.3433, 0.3196, 0.9993], ["S", 0.3405, 0.3196, 0.1163], ["Mo", 0.84, 0.9851, 0.0552], ["S", 0.5067, 0.6523, 0.9973], ["S", 0.5078, 0.6547, 0.1155], ["Mo", 0.6745, 0.1535, 0.0557], ["S", 0.3408, 0.8197, 0.9968], ["S", 0.3409, 0.8198, 0.1151], ["Mo", 0.8413, 0.4874, 0.0561], ["S", 0.5072, 0.154, 0.9975], ["S", 0.5082, 0.1518, 0.1156], ["Mo", 0.0079, 0.8192, 0.0559], ["S", 0.6737, 0.4861, 0.9977], ["S", 0.6762, 0.4881, 0.1159], ["Mo", 0.0076, 0.3208, 0.0558], ["S", 0.6732, 0.9859, 0.9966], ["S", 0.6747, 0.987, 0.1145], ["Si", 0.3231, 0.6574, 0.583], ["O", 0.6102, 0.6097, 0.5804], ["O", 0.6728, 0.3347, 0.5782], ["Ti", 0.054, 0.6752, 0.6044], ["Ti", 0.2715, 0.7141, 0.8283], ["O", 0.262, 0.3258, 0.4383], ["Ti", 0.2532, 0.4318, 0.8442], ["Si", 0.2638, 0.8081, 0.7043], ["O", 0.9537, 0.2622, 0.2116], ["O", 0.7563, 0.0631, 0.3837], ["Ti", 0.5817, 0.7958, 0.5017], ["O", 0.8773, 0.2523, 0.7042], ["Ti", 0.8377, 0.6203, 0.7486], ["O", 0.2032, 0.0816, 0.4296], ["O", 0.5037, 0.6175, 0.4567], ["O", 0.9067, 0.8107, 0.7238], ["Ti", 0.3799, 0.228, 0.4021], ["O", 0.6545, 0.0353, 0.7417], ["O", 0.5383, 0.3742, 0.4268], ["O", 0.7349, 0.3064, 0.377], ["O", 0.5683, 0.5521, 0.3518], ["O", 0.8632, 0.9056, 0.3456], ["O", 0.3032, 0.3771, 0.9018], ["O", 0.7464, 0.5943, 0.6761], ["O", 0.1687, 0.514, 0.4543], ["O", 0.6373, 0.7023, 0.8443], ["O", 0.339, 0.7126, 0.7053], ["O", 0.6069, 0.7424, 0.6668], ["O", 0.2418, 0.8927, 0.4821], ["O", 0.7926, 0.1515, 0.5358], ["O", 0.7491, 0.6756, 0.2383], ["O", 0.7294, 0.101, 0.8547], ["O", 0.8783, 0.6016, 0.5655], ["O", 0.3502, 0.5455, 0.613], ["O", 0.6671, 0.5313, 0.7785], ["Si", 0.0072, 0.4627, 0.4396], ["Ti", 0.2576, 0.9237, 0.4151], ["O", 0.381, 0.1968, 0.7248], ["O", 0.2998, 0.5483, 0.3485], ["Ti", 0.1062, 0.8557, 0.8078], ["O", 0.4204, 0.0865, 0.3967], ["O", 0.2364, 0.5521, 0.7828], ["O", 0.6347, 0.0856, 0.6217], ["O", 0.0265, 0.1253, 0.4902], ["Ti", 0.5049, 0.5602, 0.6413], ["O", 0.1497, 0.2123, 0.7305], ["O", 0.2431, 0.5844, 0.8746], ["Ti", 0.4987, 0.1329, 0.7259], ["Si", 0.9471, 0.4206, 0.6961], ["O", 0.2092, 0.8025, 0.7632], ["O", 0.4997, 0.3919, 0.6497], ["Ti", 0.7316, 0.1875, 0.4248], ["O", 0.1622, 0.8449, 0.5748], ["O", 0.9335, 0.5148, 0.4793], ["O", 0.126, 0.7425, 0.6684], ["O", 0.302, 0.7907, 0.3934], ["O", 0.4613, 0.8325, 0.8258], ["Ti", 0.6923, 0.417, 0.6466], ["Ti", 0.8324, 0.4328, 0.3269], ["O", 0.4149, 0.4672, 0.8125], ["Ti", 0.3804, 0.4517, 0.3217], ["O", 0.7787, 0.8326, 0.5059], ["Ti", 0.7787, 0.7008, 0.5532], ["Ti", 0.204, 0.6405, 0.3551], ["Si", 0.2621, 0.5486, 0.7221], ["O", 0.8979, 0.4665, 0.6442], ["O", 0.3421, 0.2778, 0.3419], ["O", 0.6757, 0.2581, 0.4857], ["Ti", 0.7695, 0.4428, 0.5151], ["O", 0.2384, 0.0958, 0.5396], ["O", 0.4738, 0.4851, 0.2629], ["Ti", 0.5922, 0.0135, 0.8086], ["O", 0.361, 0.482, 0.7057], ["O", 0.173, 0.354, 0.2724], ["O", 0.3882, 0.966, 0.6928], ["O", 0.0941, 0.8452, 0.3755], ["Ti", 0.912, 0.776, 0.3643], ["O", 0.2425, 0.3751, 0.5342], ["Ti", 0.5995, 0.9085, 0.6302], ["Si", 0.0661, 0.1395, 0.7827], ["O", 0.8786, 0.8165, 0.608], ["Si", 0.273, 0.9684, 0.5373], ["Ti", 0.6284, 0.1531, 0.5575], ["O", 0.8033, 0.6921, 0.4176], ["O", 0.5973, 0.4563, 0.8753], ["O", 0.8997, 0.0716, 0.7674], ["O", 0.0153, 0.5279, 0.3825], ["O", 0.9783, 0.0943, 0.5847], ["O", 0.2295, 0.2274, 0.6292], ["O", 0.441, 0.0389, 0.5473], ["O", 0.6942, 0.5455, 0.4965], ["Ti", 0.6191, 0.5617, 0.4263], ["Ti", 0.8071, 0.8072, 0.6704], ["O", 0.0276, 0.149, 0.3894], ["Ti", 0.8596, 0.0359, 0.5336], ["O", 0.9377, 0.7068, 0.8077], ["O", 0.3842, 0.6713, 0.525], ["O", 0.9509, 0.3918, 0.2929], ["Si", 0.8864, 0.0607, 0.3559], ["Si", 0.5801, 0.5411, 0.8268], ["O", 0.6065, 0.9387, 0.4707], ["O", 0.1934, 0.815, 0.8576], ["O", 0.1127, 0.4707, 0.6936], ["Si", 0.1193, 0.1675, 0.439], ["O", 0.103, 0.0224, 0.8038], ["O", 0.9159, 0.2922, 0.4383], ["Ti", 0.6569, 0.5404, 0.2858], ["O", 0.8457, 0.616, 0.3241], ["O", 0.9075, 0.4994, 0.7404], ["O", 0.6618, 0.8933, 0.569], ["O", 0.6862, 0.3914, 0.2838], ["O", 0.5033, 0.1089, 0.7957], ["Si", 0.9975, 0.2851, 0.2709], ["O", 0.1016, 0.2625, 0.824], ["O", 0.6462, 0.2866, 0.6929], ["O", 0.7965, 0.9854, 0.6737], ["O", 0.1856, 0.6966, 0.2926], ["Ti", 0.1644, 0.1963, 0.5654], ["Ti", 0.3047, 0.4882, 0.4811], ["O", 0.4144, 0.8078, 0.6107], ["Si", 0.8157, 0.0916, 0.7203], ["Ti", 0.3052, 0.287, 0.6912], ["O", 0.9219, 0.1394, 0.3012], ["O", 0.1556, 0.5991, 0.582], ["H", 0.2114, 0.3847, 0.2388], ["H", 0.1794, 0.779, 0.2856], ["H", 0.9522, 0.1848, 0.1939], ["H", 0.6965, 0.6978, 0.2146], ["H", 0.8264, 0.1251, 0.8539], ["H", 0.6429, 0.4032, 0.8683], ["H", 0.5742, 0.7388, 0.8397], ["H", 0.3873, 0.3697, 0.9012]]}, "structure_after_r2scan": {"lattice_angstrom": [[11.0, 0.0, 0.0], [-5.5, 9.526, 0.0], [0.0, 0.0, 26.319]], "sites_fractional": [["Mo", 0.18, 0.6154, 0.0523], ["S", 0.8471, 0.2824, 0.9925], ["S", 0.8449, 0.2819, 0.1107], ["Mo", 0.3466, 0.9485, 0.0522], ["S", 0.0139, 0.6157, 0.9926], ["S", 0.0132, 0.6153, 0.1115], ["Mo", 0.1802, 0.1148, 0.0529], ["S", 0.8464, 0.7814, 0.9926], ["S", 0.8462, 0.7819, 0.1112], ["Mo", 0.3465, 0.4482, 0.0526], ["S", 0.0143, 0.1158, 0.993], ["S", 0.012, 0.1144, 0.1114], ["Mo", 0.5131, 0.7816, 0.0519], ["S", 0.1799, 0.4487, 0.9934], ["S", 0.1798, 0.4488, 0.1118], ["Mo", 0.514, 0.2817, 0.0531], ["S", 0.18, 0.9491, 0.993], ["S", 0.1799, 0.9476, 0.1118], ["Mo", 0.6797, 0.615, 0.0521], ["S", 0.3476, 0.2805, 0.9944], ["S", 0.3468, 0.2818, 0.1124], ["Mo", 0.8461, 0.9481, 0.0518], ["S", 0.5123, 0.614, 0.9927], ["S", 0.5136, 0.6157, 0.1116], ["Mo", 0.6797, 0.1149, 0.0516], ["S", 0.3463, 0.7819, 0.9927], ["S", 0.347, 0.7819, 0.1114], ["Mo", 0.8468, 0.4491, 0.052], ["S", 0.5128, 0.1156, 0.9928], ["S", 0.514, 0.1143, 0.1117], ["Mo", 0.0133, 0.7819, 0.0521], ["S", 0.6794, 0.4478, 0.9931], ["S", 0.6811, 0.4497, 0.1118], ["Mo", 0.013, 0.2823, 0.0523], ["S", 0.6796, 0.948, 0.9923], ["S", 0.6798, 0.9485, 0.1111], ["Si", 0.3224, 0.6725, 0.583], ["O", 0.6073, 0.6214, 0.581], ["O", 0.669, 0.3446, 0.5792], ["Ti", 0.0498, 0.6858, 0.6055], ["Ti", 0.2685, 0.7254, 0.8309], ["O", 0.2599, 0.3363, 0.4395], ["Ti", 0.2504, 0.443, 0.8454], ["Si", 0.2573, 0.8226, 0.7055], ["O", 0.9709, 0.2691, 0.2106], ["O", 0.7594, 0.0699, 0.3836], ["Ti", 0.583, 0.8138, 0.5009], ["O", 0.8741, 0.2638, 0.7043], ["Ti", 0.8359, 0.6341, 0.7491], ["O", 0.204, 0.0914, 0.432], ["O", 0.5039, 0.6303, 0.4572], ["O", 0.9018, 0.8252, 0.725], ["Ti", 0.3807, 0.2344, 0.4042], ["O", 0.6499, 0.0477, 0.7423], ["O", 0.5373, 0.3824, 0.4288], ["O", 0.7332, 0.3079, 0.3797], ["O", 0.5682, 0.5586, 0.3532], ["O", 0.8629, 0.911, 0.3447], ["O", 0.3068, 0.3881, 0.9005], ["O", 0.752, 0.6103, 0.6759], ["O", 0.165, 0.5228, 0.4575], ["O", 0.6332, 0.7126, 0.8438], ["O", 0.334, 0.7284, 0.7063], ["O", 0.6035, 0.7533, 0.6678], ["O", 0.237, 0.9002, 0.4845], ["O", 0.7959, 0.1663, 0.5391], ["O", 0.7531, 0.6797, 0.2424], ["O", 0.722, 0.116, 0.856], ["O", 0.8752, 0.6125, 0.566], ["O", 0.346, 0.5579, 0.6129], ["O", 0.6625, 0.5448, 0.7769], ["Si", 0.0031, 0.4662, 0.4409], ["Ti", 0.2538, 0.9294, 0.4172], ["O", 0.3835, 0.2179, 0.7277], ["O", 0.3023, 0.5542, 0.3544], ["Ti", 0.1028, 0.8686, 0.8102], ["O", 0.417, 0.0905, 0.3981], ["O", 0.2312, 0.5669, 0.7839], ["O", 0.6318, 0.0978, 0.6229], ["O", 0.0254, 0.1349, 0.4913], ["Ti", 0.5005, 0.5735, 0.6418], ["O", 0.1464, 0.2253, 0.7326], ["O", 0.2431, 0.5961, 0.8763], ["Ti", 0.4948, 0.1457, 0.7267], ["Si", 0.9439, 0.4324, 0.6963], ["O", 0.2044, 0.8189, 0.7643], ["O", 0.5019, 0.4093, 0.6523], ["Ti", 0.7304, 0.1866, 0.427], ["O", 0.1583, 0.859, 0.5774], ["O", 0.927, 0.5218, 0.4785], ["O", 0.1183, 0.7527, 0.67], ["O", 0.299, 0.7957, 0.3962], ["O", 0.4588, 0.8439, 0.8265], ["Ti", 0.6896, 0.4289, 0.6473], ["Ti", 0.8281, 0.4313, 0.3282], ["O", 0.4093, 0.4807, 0.8103], ["Ti", 0.3785, 0.4572, 0.324], ["O", 0.7749, 0.8452, 0.5062], ["Ti", 0.7761, 0.7124, 0.5538], ["Ti", 0.2042, 0.6456, 0.3576], ["Si", 0.258, 0.5644, 0.7233], ["O", 0.8958, 0.4773, 0.644], ["O", 0.3421, 0.2841, 0.344], ["O", 0.6746, 0.2661, 0.4879], ["Ti", 0.7658, 0.4516, 0.5159], ["O", 0.2384, 0.1087, 0.5408], ["O", 0.473, 0.489, 0.2652], ["Ti", 0.588, 0.0249, 0.8096], ["O", 0.3572, 0.4982, 0.7064], ["O", 0.1785, 0.3667, 0.2755], ["O", 0.3792, 0.9815, 0.6929], ["O", 0.0894, 0.8501, 0.3784], ["Ti", 0.9084, 0.7797, 0.3648], ["O", 0.2449, 0.3884, 0.5354], ["Ti", 0.5988, 0.9227, 0.6307], ["Si", 0.0604, 0.1517, 0.7846], ["O", 0.8745, 0.8308, 0.6072], ["Si", 0.2699, 0.979, 0.5393], ["Ti", 0.6266, 0.1639, 0.5577], ["O", 0.8013, 0.7058, 0.4193], ["O", 0.5896, 0.465, 0.8733], ["O", 0.8949, 0.0831, 0.7679], ["O", 0.0142, 0.5273, 0.383], ["O", 0.9806, 0.1097, 0.5865], ["O", 0.2325, 0.2436, 0.6312], ["O", 0.4381, 0.0477, 0.5485], ["O", 0.6909, 0.5553, 0.4973], ["Ti", 0.618, 0.5714, 0.4275], ["Ti", 0.8038, 0.8176, 0.6709], ["O", 0.0285, 0.1542, 0.39], ["Ti", 0.8608, 0.0494, 0.5354], ["O", 0.9348, 0.7186, 0.8082], ["O", 0.3865, 0.6873, 0.5254], ["O", 0.9488, 0.3953, 0.2919], ["Si", 0.8892, 0.0673, 0.3555], ["Si", 0.5739, 0.5519, 0.8254], ["O", 0.6146, 0.9633, 0.4709], ["O", 0.1896, 0.8255, 0.8593], ["O", 0.1098, 0.4832, 0.6941], ["Si", 0.119, 0.177, 0.4403], ["O", 0.0973, 0.0347, 0.8056], ["O", 0.9146, 0.2954, 0.4415], ["Ti", 0.6535, 0.5419, 0.2879], ["O", 0.8411, 0.6126, 0.3286], ["O", 0.9033, 0.5108, 0.7404], ["O", 0.6581, 0.9067, 0.5687], ["O", 0.6809, 0.391, 0.2863], ["O", 0.4971, 0.1181, 0.796], ["Si", 0.002, 0.2926, 0.2706], ["O", 0.0944, 0.275, 0.8256], ["O", 0.6437, 0.2981, 0.6934], ["O", 0.7915, 0.9966, 0.6743], ["O", 0.1899, 0.6994, 0.2944], ["Ti", 0.1664, 0.2105, 0.5676], ["Ti", 0.3046, 0.4989, 0.4818], ["O", 0.4129, 0.8213, 0.6117], ["Si", 0.8111, 0.1033, 0.7209], ["Ti", 0.3028, 0.3031, 0.6943], ["O", 0.9264, 0.147, 0.3012], ["O", 0.1547, 0.6152, 0.5815], ["H", 0.2188, 0.3837, 0.2418], ["H", 0.2141, 0.7904, 0.2815], ["H", 0.9682, 0.1905, 0.1933], ["H", 0.7091, 0.708, 0.2169], ["H", 0.8224, 0.1562, 0.8578], ["H", 0.6127, 0.3936, 0.8655], ["H", 0.5686, 0.7482, 0.8431], ["H", 0.3971, 0.3925, 0.9016]]}, "definitions": "The barrier for holes is the channel's valence edge less the insulator's, and that for electrons is the insulator's conduction edge less the channel's. By our own rule, the glass's valence edge passes over one filled level for every 20 anions, which in oxides usually puts it 0.2 to 0.7 eV under the highest, and with nitrogen can put it further. Its conduction edge passes over up to as many empty levels that are spread over fewer than ten atoms.", "run_times": ["r²SCAN and HSE06 on the channel in our DFT code, 2 runs (3 to 12 atoms): 8 to 30 s each on 16 vCPUs (AMD EPYC, Intel Xeon).", "melt, quench and vibrations of the glass with PET-MAD, 6 runs (108 atoms): 1,566 to 6,342 s each on 4 vCPUs (AMD EPYC, Intel Xeon).", "r²SCAN relaxation of the glass in our DFT code, 6 runs (108 atoms): 240 to 844 s each on 16 vCPUs (AMD EPYC, Intel Xeon).", "levels of the glass in our DFT code, once with HSE06 and twice with dielectric-dependent PBE0, 6 runs (108 atoms): 323 to 597 s each on 16 vCPUs (AMD EPYC, Intel Xeon).", "melt and quench of the film with PET-MAD, 16 runs (132 atoms): 2,001 to 2,601 s each on 4 vCPUs (AMD EPYC).", "relaxation of the sheet on the film with PET-MAD and D3, 16 runs (168 atoms): 571 to 911 s each on 4 vCPUs (AMD EPYC).", "r²SCAN+rVV10 relaxation of the stack in our DFT code, 16 runs (168 atoms): 74 to 304 s each on 16 vCPUs (AMD EPYC, Intel Xeon)."]}